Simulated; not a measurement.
{"formula": "SrMnSn", "space_group": "P4/nmm", "property": "magnetocrystalline anisotropy and orbital moments", "method": {"name": "r²SCAN with spin–orbit coupling, in the projected form, by second variation", "program": "dft", "known_error": "On insulators with first-row d³ or high-spin d⁵ ions in our tests, it missed the measured anisotropy by up to 0.35 meV per magnetic atom. On eight of those in the DFT code, second variation missed by up to 0.13 meV, which was half of that crystal's measured value, and gave the wrong sign for one with a tiny anisotropy. r²SCAN has no unique form for spins that can tilt. On 60 random magnets with small cells, in the DFT code but with older PAW data and coarser k-meshes, the spin–orbit part in its multicollinear form, which we trust less, differed from the projected form's by a median of 21%, and had the other sign for 6. In the projected form, second variation came within 10% of self-consistent runs for 56 of the 58 of those that had both."}, "notes": ["In the calculated order, spins are opposed in all of the Mn–Mn pairs at 3.31 Å and in none at 4.68 Å. The real crystal's pattern can be another.", "The anisotropy is for 0 K, and includes the dipolar energy. We haven't tested the orbital moments against measurements.", "The remaining notes are on the crystal's structure and ground state.", "The ground state's two gaps alone don't show whether spin–orbit coupling has inverted the bands.", "r²SCAN can choose the wrong magnetic order, or give one to a crystal that really has none."], "caution": "Some of these results are doubtful; see the notes after them.", "values": {"anisotropy_constant_MJ_per_m3": 0.52, "anisotropy_energy_meV_per_magnetic_atom": 0.27, "easy_axis": "c", "direction_is_clear_of_the_known_error": false, "orbital_moments_μB": {"spins along c": {"Mn": 0.024}, "spins along a": {"Mn": 0.017}}}, "structure": {"origin_choice": 2, "cell": {"a": 4.675, "c": 7.704}, "sites": [["Sr", "2c", 0.25, 0.25, 0.3255], ["Mn", "2a", 0.75, 0.25, 0], ["Sn", "2c", 0.25, 0.25, 0.7891]], "relaxed_in": "r²SCAN", "starting_structure": "a measured one from the Crystallography Open Database"}, "ground_state": {"method": "r²SCAN", "program": "dft", "energy_above_hull_meV_per_atom": 0, "magnetic_order": "antiferromagnetic"}, "notes_on_the_results": {"notes": ["Spin–orbit coupling is added to the collinear state by second variation. In r²SCAN the spin moments within atomic spheres are Mn ±4.23 μB. Without spin–orbit coupling, and on a rough k-mesh, the gap is about 0.1 eV.", "The easy axis comes out as c. Spins at right angles to it, along a, cost 0.273 meV per magnetic atom more, so K = 0.52 MJ/m³, to within about 0.02 from the k-points and their smearing. In our tests on insulators semilocal functionals have missed by as much as this K, so which direction is easiest is in some doubt.", "In meV per magnetic atom, the energy along a less that along c is made of +0.218 from spin–orbit coupling in second variation and +0.055 from the dipolar fields between the atoms (without a sample's shape). Half the change in each element's spin–orbit energy is Sr +0.000, Mn +0.078, Sn +0.137. That splits what two elements cause together equally between them, and would add up to the first part if second order were exact.", "Orbital moments are means over a site's atoms, projected on orthogonalised (Löwdin) atomic orbitals, in second variation, and positive where parallel to the atom's spin.", "The dipolar part is summed over the spin density of the run without spin–orbit coupling. It leaves out each atom's field on itself, taking an atom to be all the points that lie nearest to it.", "In its projected form, r²SCAN sees the spin density only along the direction that is being tested, so a tilt of the spins away from that direction has no exchange field.", "The finest k-mesh has 400 points, with a smearing of 0.05 eV. The directions are compared by their free energies at that smearing. The PAW data and the cutoff, of 528 eV, are the defaults of the DFT code.", "The remaining notes are on the crystal's structure and ground state.", "Calculated moments can open a gap as narrow as this crystal's in one that is really a metal, as r²SCAN's do in TaSe₂, though a real gap may also be wider."]}, "run_times": {"this_property": ["r²SCAN single point (12 atoms, 50 k-points, spin-polarised): 12 s on 4 vCPUs (Intel Xeon).", "NumPy and SciPy, dipolar sum over the spin density: 6 s on 4 vCPUs (Intel Xeon).", "r²SCAN single point with force-theorem magnetic anisotropy, continued from the converged state, 2 runs (12 atoms, 50 k-points, spin-polarised): 51 s and 2.5 min (400-point k-mesh for the non-self-consistent bands) on 4 vCPUs (Intel Xeon).", "Together these used 15 vCPU-minutes."]}}